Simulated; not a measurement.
{"formula": "BaIn(BO3)F2", "space_group": "P6_3/m", "property": "spin–orbit splittings at the band edges", "method": {"name": "r²SCAN with spin–orbit coupling", "program": "dft", "known_error": "In our tests on 11 semiconductors with no atom heavier than tellurium, r²SCAN's split-off energies were typically 5% under the measured ones (in Carrier and Wei, arXiv:cond-mat/0403409), while its gaps are usually too narrow, and its spin splittings have had only one test against measurement (Sakano et al., arXiv:1205.3005)."}, "notes": ["The bands, and so the gap, were made self-consistent with spin–orbit coupling, with no atom moved.", "The crystal has an inversion, which with time reversal keeps every level twofold, so no band's spins are split.", "The remaining notes are on the crystal's structure and ground state.", "The gap in r²SCAN is typically 20 to 30% too narrow, by our tests."], "values": {"r²SCAN_gap_without_the_coupling_eV": 4.42, "r²SCAN_gap_with_the_coupling_eV": 4.42, "valence_top_at": "M", "conduction_bottom_at": "Γ", "valence_spin_splitting_meV": 0, "valence_spin_splitting_coefficient_α_eV_Å": 0, "conduction_spin_splitting_meV": 0, "conduction_spin_splitting_coefficient_α_eV_Å": 0}, "structure": {"cell": {"a": 5.022, "c": 9.76}, "sites": [["Ba", "2b", 0, 0, 0], ["In", "2c", "1/3", "2/3", 0.25], ["B", "2d", "2/3", "1/3", 0.25], ["O", "6h", 0.3673, 0.0962, 0.25], ["F", "4f", "1/3", "2/3", 0.0336]], "relaxed_in": "r²SCAN", "starting_structure": "a calculated one from the Open Quantum Materials Database"}, "ground_state": {"method": "r²SCAN", "program": "dft", "energy_above_hull_meV_per_atom": 66, "magnetic_order": "none"}, "notes_on_the_results": {"notes": ["Without the coupling, neither edge is a threefold level that lies clear of the other bands, so no split-off energy is given."]}, "run_times": {"this_property": ["r²SCAN+SOC single point with band energies (16 atoms, 75 k-points, with a search for the band edges over many further k-points): 10 s on 16 vCPUs (AMD EPYC)."]}}